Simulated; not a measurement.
{"formula": "SrBi6O4(PO4)4", "space_group": "P-1", "property": "effective masses", "method": {"name": "r²SCAN without spin–orbit coupling or phonons, as the bare bands' conductivity masses, averaged over each edge's carriers at 300 K", "program": "The DFT code and BoltzTraP2 26.3.1"}, "notes": ["A carrier's mass is the harmonic mean over directions.", "The distance to the next band is the least at one k-point, among the states within 0.1 eV of the edge.", "Spin–orbit coupling on its heavy atoms can change the masses markedly.", "Coordinates of k are in the reciprocal axes of the conventional cell.", "The remaining notes are on the crystal's structure and ground state.", "With spin–orbit coupling a gap in r²SCAN is usually too narrow, so it needn't be nearer the real one than the gap without."], "caution": "Some of these results are doubtful; see the notes after them.", "values": {"electron_mass_mₑ": 1.7, "electron_masses_by_direction_mₑ": {"at 15° from the normal to the ab plane": 0.71, "at 16° from [110]": 3.0, "at 18° from [1−10]": 15}, "electron_density_of_states_mass_mₑ": 3.5, "effective_density_of_conduction_states_at_300_K_per_cm3": 1.7e+20, "conduction_bottom_at": "Γ", "distance_to_the_next_conduction_band_eV": 0.34, "hole_mass_mₑ": 5.2, "hole_masses_by_direction_mₑ": {"at 23° from [101]": 3.9, "at 8° from [10−1]": 5.5, "at 12° from b": 7.6}, "hole_density_of_states_mass_mₑ": 7.6, "effective_density_of_valence_states_at_300_K_per_cm3": 5.2e+20, "valence_top_at": "near k = (0.4, 0.19, −0.23)", "distance_to_the_next_valence_band_eV": 0.01}, "structure": {"cell": {"a": 6.979, "b": 7.625, "c": 9.215, "alpha": 107.25, "beta": 93.22, "gamma": 112.18}, "sites": [["Sr", "1a", 0, 0, 0], ["Bi", "2i", 0.1941, 0.6954, 0.6731], ["Bi", "2i", 0.3322, 0.1262, 0.5102], ["Bi", "2i", 0.4352, 0.7892, 0.0837], ["P", "2i", 0.0475, 0.2684, 0.7581], ["P", "2i", 0.3456, 0.3982, 0.2576], ["O", "2i", 0.0477, 0.7891, 0.4142], ["O", "2i", 0.1228, 0.8269, 0.1556], ["O", "2i", 0.1288, 0.261, 0.2782], ["O", "2i", 0.1493, 0.5005, 0.8333], ["O", "2i", 0.2123, 0.1779, 0.76], ["O", "2i", 0.3226, 0.9057, 0.9011], ["O", "2i", 0.353, 0.3261, 0.0844], ["O", "2i", 0.3737, 0.6196, 0.314], ["O", "2i", 0.4449, 0.9702, 0.6343], ["O", "2i", 0.4805, 0.6218, 0.6457]], "relaxed_in": "r²SCAN", "starting_structure": "a measured one from the Crystallography Open Database"}, "ground_state": {"method": "r²SCAN", "program": "dft", "energy_above_hull_meV_per_atom": 0, "magnetic_order": "none"}, "notes_on_the_results": {"notes": ["With spin–orbit coupling the conduction bottom is at a point near k = (−0.44, 0.27, 0.1), so the electrons' masses may differ from these.", "The remaining notes are on the crystal's structure and ground state.", "Without spin–orbit coupling, a wide gap in r²SCAN of an oxide of Bi is typically within about 10% of the measured edge of absorption."], "on_the_method": {"known_error": "We have no test on bands as narrow as its holes', whose masses depend strongly on the functional, and whose real carriers often hop as small polarons."}}, "run_times": {"this_property": ["r²SCAN single point with band energies, 6 runs (31 atoms, 24 k-points): from 8 s (bands at 2 k-points) to 60 s (bands at 303 k-points) on 16 vCPUs (AMD EPYC), summing to 3.2 min.", "BoltzTraP2, band interpolation and Boltzmann transport (31 atoms, 8 bands, 585 irreducible k-points): 8 s on 4 vCPUs (Intel Xeon).", "Together these used 52 vCPU-minutes."]}}